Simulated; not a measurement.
{"formula": "Mn3Fe(PO4)6", "space_group": "R3", "property": "Bader charges", "method": {"name": "r²SCAN+U (U = 1.7 eV on Mn and 2.5 eV on Fe), with Bader's analysis of the density", "program": "our DFT code", "known_error": "In our tests on over 100 crystals, our DFT code's and VASP's mean charges of an element differed by 0.01 e in the median, and by about 0.3 e at most, in perchlorates, where our DFT code's match a calculation with all the electrons."}, "notes": ["Sites are numbered by element in the order of the structure's list, and are given only where an element's atoms differ by 0.05 e or more.", "A Bader charge is not an oxidation state: in a salt it's usually smaller, and in an alloy it also counts how the atoms share the space.", "Our own script averages the atoms' charges, and gives any maximum of the density on a bond between two like atoms of a non-metal or metalloid to those atoms.", "Electrons between the atoms, as in an electride, count as an atom's unless the density has a maximum there.", "The remaining notes are on the crystal's structure and ground state.", "r²SCAN+U can choose the wrong magnetic order, or give one to a crystal that really has none."], "caution": "The crystal's structure or ground state is in some doubt; see the notes after the results.", "structure": {"cell": {"a": 8.092, "c": 21.516}, "sites": [["Mn", "3a", 0, 0, 0], ["Mn", "3a", 0, 0, 0.2114], ["Mn", "3a", 0, 0, 0.4919], ["Fe", "3a", 0, 0, 0.7055], ["P", "9b", 0.0016, 0.7171, 0.6018], ["P", "9b", 0.0029, 0.2842, 0.1015], ["O", "9b", -0.0018, 0.1915, 0.1641], ["O", "9b", 0.0081, 0.8114, 0.54], ["O", "9b", 0.0297, 0.1969, 0.4393], ["O", "9b", 0.0881, 0.2166, 0.0501], ["O", "9b", 0.0941, 0.226, 0.7555], ["O", "9b", 0.1658, 0.6973, 0.9311], ["O", "9b", 0.2012, 0.7562, 0.3203], ["O", "9b", 0.2031, 0.7588, 0.6165]], "relaxed_in": "r²SCAN+U (U = 1.7 eV on Mn and 2.5 eV on Fe)", "starting_structure": "a calculated one from the Alexandria database"}, "values": {"mean_charges_e": {"Mn": 2.17, "Fe": 2.11, "P": 3.9, "O": -1.33}, "charges_of_unlike_sites_e": {"O1": -1.34, "O2": -1.38, "O3": -1.32, "O4": -1.34, "O5": -1.35, "O6": -1.27, "O7": -1.3, "O8": -1.36}, "mean_basin_volumes_Å3": {"Mn": 6.5, "Fe": 6.7, "P": 2.8, "O": 14.7}}, "ground_state": {"method": "r²SCAN+U", "program": "our DFT code", "energy_above_hull_meV_per_atom": 103, "magnetic_order": "ferromagnetic", "kind_of_order_is_decided_in_this_method": false}, "notes_on_the_results": {"notes": ["The basins leave out 3% of the cell, where the density is under 0.001 electrons per bohr³.", "The remaining notes are on the crystal's structure and ground state.", "The magnetic order is undecided, since the lowest states are too close to rank with confidence.", "The Mn ions lie on a symmetry axis and, by a rough count from the net moment, may have their d level partly filled. Uniform strains that split it led to no clearly lower state, but no run started from a Jahn–Teller distortion that alternates from ion to ion. So r²SCAN+U could have missed a gap that needs such a distortion, or an order of the orbitals or charges.", "The ground state's Fermi level lies less than 0.1 eV below a gap of about 0.4 eV, with 1 hole between them for every 34 atoms.", "The crystal comes out as a metal with its U, which suits insulators: a U favours moments, and an order of charges or orbitals that would open a gap can be missed."]}, "run_times": {"this_property": ["Our DFT code, r²SCAN+U single point with Bader charges (34 atoms, 6×6×6 k-mesh, spin-polarised): 2.5 min on 16 vCPUs (AMD EPYC)."]}}